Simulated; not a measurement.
{"material": "rutile TiO₂ with 1 Si for Ti in 8 formula units, stress-free", "wanted": "its energy against competing phases", "series": ["rutile TiO₂ with 1 M for Ti in 8 formula units, stress-free: M changes", "rutile TiO₂ with n times 1 Si for Ti, in the lowest arrangement found, stress-free: the share changes", "rutile TiO₂ with n times 1 Si for Ti, with its cations in a quasi-random order, stress-free: the share changes"], "method": "Plane-wave PAW DFT in VASP 6.6.1 (a patched build, r10), at 0 K and without spin, in a neutral periodic cell, Ti₇SiO₁₆. It has a cutoff of 600 eV, mostly the GW potentials, a correction for Pulay stress, and 16 k-points, moved a quarter of a step off Γ. The learned potential PET-MAD searched for distortions from 34 shaken starts, and PBEsol relaxed its lowest 2 minima and went on from the lowest. Each functional relaxed the atoms and the lattice itself, and went on downhill wherever a vibration at Γ was unstable, alone or with a strain, whose stiffness was taken from the learned potential. So only distortions with this cell's period were tried. Each other phase has its own search and relaxations, in a cell and on a k-mesh of its own. The α-PbO₂-type and brookite cells had no test of their vibrations in DFT. HSE06's energies are for the r²SCAN+rVV10 structures, as PBEsol's on a fine k-mesh plus the hybrid's change from it on a coarse one.", "definitions": "A formula unit is that of the undoped host, TiO₂, with its share of any added or missing atoms. Energies have no zero-point or thermal part, and no surfaces. A cell's framework is the bonds of the cations on Ti's sites, up to 1.3 times each one's mean length. The cell counts as its phase while it keeps most of the ideal framework's bonds, gains few others, and keeps roughly its shape, so it may be tilted, distorted, or rebuilt around a dopant. Coordinations are Hoppe's effective ones.", "known_errors": ["Against measurements, where the first method is judged by marks that were set beforehand.", "The enthalpy from undoped rutile to anatase, brookite and α-PbO₂-type TiO₂, in r²SCAN+rVV10, PBEsol, the LDA and HSE06: 3 changes are off by 169%, 287%, 240% and 305% of their mean size (mark 50%); the sign is right in 0, 0, 0 and 0 of 3 (mark 100%). That misses.", "Every method here puts undoped anatase, brookite and α-PbO₂-type TiO₂ below rutile, though all three are measured to lie above it.", "In four cases, finer k-meshes moved these energies by up to 1.5 meV per formula unit (6% of that difference), and HSE06's by up to 4 meV (1% of that one).", "A doped cell is one arrangement, and not an average over them. So the arrangement, and the cell's shape, can decide the sign of a change, and of a trend with the share.", "The learned potential slightly favours polar forms. Of the first 135 cells that were searched again from another seed, two ended lower, by 1 and 4 meV per formula unit. "], "the anatase phase's energy over the rutile one's, in meV per formula unit": {"r²SCAN+rVV10": 5.3, "PBEsol": -50.8, "LDA": -23.5, "HSE06": -78.4, "methods_agree_on_the_sign": "no"}, "the α-PbO₂-type phase's energy over the rutile one's, in meV per formula unit": {"r²SCAN+rVV10": -27.9, "PBEsol": -23.3, "LDA": -33.7, "HSE06": -5.0, "methods_agree_on_the_sign": "yes"}, "the brookite phase's energy over the rutile one's, in meV per formula unit": {"r²SCAN+rVV10": -18.9, "PBEsol": -41.8, "LDA": -34.4, "HSE06": -40.8, "methods_agree_on_the_sign": "yes"}, "changes": {"from": "rutile TiO₂, stress-free", "the anatase phase's energy over the rutile one's, in meV per formula unit": {"r²SCAN+rVV10": 9.6, "PBEsol": 12.0, "LDA": 11.1, "HSE06": 12.9, "methods_agree_on_the_sign": "yes"}, "the α-PbO₂-type phase's energy over the rutile one's, in meV per formula unit": {"r²SCAN+rVV10": -1.3, "PBEsol": -0.9, "LDA": -5.2, "HSE06": 1.2, "methods_agree_on_the_sign": "too close to tell"}, "the brookite phase's energy over the rutile one's, in meV per formula unit": {"r²SCAN+rVV10": -3.2, "PBEsol": -0.5, "LDA": -3.0, "HSE06": 0.0, "methods_agree_on_the_sign": "too close to tell"}}, "each_phase_in_r²SCAN+rVV10": {"rutile": {"space_group": "C2/m", "a_b_c_A": [4.539, 4.539, 2.921], "volume_per_formula_unit_A3": 30.09, "mean_bond_A_and_coordination": {"Ti": [1.944, 5.8], "Si": [1.807, 5.9]}, "framework's_bonds": {"ideal": 48, "lost": 0, "new": 0}, "largest_shift_from_an_ideal_site_A": 0.16, "HSE06_gap_eV": 3.43}, "anatase": {"space_group": "P-42m", "a_b_c_A": [3.731, 3.731, 9.452], "volume_per_formula_unit_A3": 32.9, "mean_bond_A_and_coordination": {"Ti": [1.94, 5.9], "Si": [1.801, 6.0]}, "framework's_bonds": {"ideal": 48, "lost": 0, "new": 0}, "largest_shift_from_an_ideal_site_A": 0.19, "HSE06_gap_eV": 3.34}, "α-PbO₂-type": {"space_group": "C2", "a_b_c_A": [4.488, 5.425, 4.833], "volume_per_formula_unit_A3": 29.42, "mean_bond_A_and_coordination": {"Ti": [1.939, 5.6], "Si": [1.803, 5.9]}, "framework's_bonds": {"ideal": 48, "lost": 0, "new": 0}, "largest_shift_from_an_ideal_site_A": 0.16, "HSE06_gap_eV": 3.98}, "brookite": {"space_group": "P1", "a_b_c_A": [9.057, 5.371, 5.079], "volume_per_formula_unit_A3": 30.88, "mean_bond_A_and_coordination": {"Ti": [1.941, 5.8], "Si": [1.797, 6.0]}, "framework's_bonds": {"ideal": 48, "lost": 0, "new": 0}, "largest_shift_from_an_ideal_site_A": 0.19, "HSE06_gap_eV": 3.83}}, "run_times": ["a search with the learned potential PET-MAD, 4 runs (24 atoms): 45 to 101 s each on 16 vCPUs (AMD EPYC, Intel Xeon).", "PBEsol relaxation in VASP, 9 runs (24 atoms): 67 to 534 s each on 16 vCPUs (AMD EPYC).", "PBEsol forces on displaced atoms in VASP, 5 runs (24 atoms): 578 to 941 s each on 16 vCPUs (AMD EPYC, Intel Xeon).", "r²SCAN+rVV10 relaxation in VASP, 4 runs (24 atoms): 225 to 950 s each on 16 vCPUs (AMD EPYC).", "PBEsol permittivity and Born charges by perturbation theory in VASP, 3 runs (24 atoms): 1,327 to 1,713 s each on 16 vCPUs (AMD EPYC, Intel Xeon).", "r²SCAN+rVV10 forces on displaced atoms in VASP, 6 runs (24 atoms): 733 to 926 s each on 16 vCPUs (AMD EPYC).", "r²SCAN+rVV10 relaxation under constant forces in VASP (24 atoms): 1,374 s on 16 vCPUs (AMD EPYC).", "r²SCAN+rVV10 levels on a fine mesh in VASP (24 atoms): 797 s on 16 vCPUs (AMD EPYC).", "PBEsol relaxation under constant forces in VASP (24 atoms): 299 s on 16 vCPUs (AMD EPYC).", "PBEsol levels on a fine mesh in VASP, 5 runs (24 atoms): 146 to 321 s each on 16 vCPUs (AMD EPYC, Intel Xeon).", "LDA relaxation in VASP, 4 runs (24 atoms): 54 to 269 s each on 16 vCPUs (AMD EPYC, Intel Xeon).", "LDA forces on displaced atoms in VASP, 6 runs (24 atoms): 68 to 477 s each on 16 vCPUs (AMD EPYC, Intel Xeon).", "LDA permittivity and Born charges by perturbation theory in VASP (24 atoms): 861 s on 16 vCPUs (Intel Xeon).", "LDA relaxation under constant forces in VASP (24 atoms): 223 s on 16 vCPUs (AMD EPYC).", "LDA levels on a fine mesh in VASP (24 atoms): 187 s on 16 vCPUs (Intel Xeon).", "HSE06 single point in VASP, 4 runs (24 atoms): 437 to 786 s each on 32 vCPUs (AMD EPYC, Intel Xeon).", "dielectric-dependent hybrid single point in VASP (24 atoms): 551 s on 32 vCPUs (AMD EPYC)."]}